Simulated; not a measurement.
{"formula": "KBa4F10", "space_group": "I4/m", "property": "magnetocrystalline anisotropy and orbital moments", "method": {"name": "r²SCAN with spin–orbit coupling, by second variation with a local stand-in for r²SCAN's exchange–correlation kernel in the spins' response", "program": "dft", "known_error": "On 20 ferromagnetic metals in our tests, given their measured structures and orders, it had the measured easy direction for 15 and the anisotropy constant within a factor of two for 10, but another order can reverse its sign."}, "notes": ["These values belong to the calculated collinear order, which may well not be the real one, and another order would have others.", "The finest k-mesh has 1,536 points, with 165 empty bands and a smearing of 0.1 eV.", "An element's sites are numbered as they come in the structure.", "The remaining notes are on the crystal's structure and ground state.", "r²SCAN can give a metal moments that are too large, or that the real one lacks, and can choose the wrong order."], "caution": "The crystal's structure or ground state is in some doubt; see the notes after the results.", "values": {"anisotropy_constant_MJ_per_m3": null}, "structure": {"cell": {"a": 9.798, "c": 6.194}, "sites": [["K", "2a", 0, 0, 0], ["Ba", "8h", 0.2003, 0.3991, 0], ["F", "4d", 0, 0.5, 0.25], ["F", "16i", 0.1014, 0.2059, 0.2565]], "relaxed_in": "r²SCAN", "starting_structure": "a calculated one from the Alexandria database"}, "ground_state": {"method": "r²SCAN", "program": "dft", "energy_above_hull_meV_per_atom": 57, "magnetic_order": "ferromagnetic"}, "notes_on_the_results": {"notes": ["None of the figures below is given as a value, since it is an oxide or a halide that comes out as a metal, which is often false and then spoils the anisotropy.", "Spin–orbit coupling is added to the collinear state by second variation. In r²SCAN the spin moments within atomic spheres are F1 0.04, F2 0.11 μB.", "The spins come out lying in the plane at right angles to c. Along c they cost 0.048 meV per magnetic atom more, so K = −0.21 MJ/m³, to within about 0.46 from the k-points and their smearing.", "Orbital moments within atomic spheres, in second variation, with the spins along c and then along a, and positive where parallel to the atom's spin: F1 0.012 and 0.005; F2 0.012 and 0.015 μB.", "The remaining notes are on the crystal's structure and ground state.", "The ground state's Fermi level lies less than 0.1 eV below a gap of about 7.5 eV, with 1 hole between them for every 15 atoms. The crystal's carriers and moments are those of holes in its anions' p bands. A functional without exact exchange spreads such holes too far, and so can a hybrid on the same symmetric structure. A real crystal would probably trap them, on single anions or in bonds between two, and not be a magnetic metal."]}, "run_times": {"this_property": ["r²SCAN single point with force-theorem magnetic anisotropy, 2 runs (15 atoms, 192 k-points, spin-polarised): 83 s and 4.9 min (1,536-point k-mesh for the non-self-consistent bands) on 16 vCPUs (Intel Xeon).", "pymatgen, Ewald sums of magnetic dipoles: 2 s on 4 vCPUs (AMD EPYC).", "Together these used 1.7 vCPU-hours."]}}